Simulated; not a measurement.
{"series": "A surface atom takes a neighbour's end group (the surface: Si₀.₅Ge₀.₅(100)-(2×1), with one X on each dimer atom; the site: atom 50, (*Si)GeX₃; the atom's end groups: X₃; the atom's bonds to the solid: 1; the earlier steps: 2 × X₂; the group that moves: X)", "what_changes": "the halogen X", "about": "These values are gathered from the members' own records, and the series may have further members that aren't given here. A pair of members is compared in the methods that have both. The methods disagree on it if two put it in opposite orders, each by more than any stated margin, and it's otherwise too close to tell if one is within that margin. Signs are counted likewise. A percentage is null where the mean size is within the margin. Agreement between methods doesn't show that they're right.", "quantities": [{"quantity": "the barrier from the lowest earlier minimum on the surface to the saddle, in eV", "methods_and_checks": ["Plane-wave PAW DFT on slabs in the DFT code, with no zero-point terms. A learned potential proposed the structures, r²SCAN+rVV10 converged them, and any other method is a single point on those. Against seven measured activation energies of eliminations from silanes, halodisilanes and germanes in the gas, r²SCAN+rVV10 with zero-point terms was off by 0.18 eV on average (8%), and missed our mark on the changes between like reactions (0.28 eV off, or about 100% of their mean size). On those molecules ωB97M-V (7%) and CCSD(T) (5%) met our marks. Taking SiF₂, SiCl₂, GeCl₂ or GeBr₂ out of a whole dimer on a perfect (100) terrace needed about twice the energy that their measured desorption temperatures imply (2.1 eV or 93% more, for an assumed prefactor of 10¹⁴ per second), which missed our mark, so a real face probably loses them by another route. RPBE has no dispersion term, so can put a state that dispersion binds, as it does a large adsorbed molecule, far too high. The methods' agreement is therefore also counted without it. A value “on a cluster” is a hybrid's on the slab, corrected to the named method on a cluster that is cut from it, and so isn't independent of that hybrid's."], "members": [{"member": "F", "note": "Its own record lists a doubt. Its path starts after some of the surface's atoms have changed their bonds, whose barrier wasn't calculated. Earlier steps left its group in a pit, and the value includes the relief of any strain there.", "r²SCAN+rVV10": 2.54, "HSE06-D3(BJ)": 2.48, "rev-vdW-DF2": 2.26, "RPBE": 1.99, "ωB97M-V on a cluster": 2.8}, {"member": "Cl", "note": "Its own record lists a doubt. Earlier steps left its group in a pit, and the value includes the relief of any strain there. Its layer is crowded, and the value includes that strain or its relief.", "r²SCAN+rVV10": 0.51, "HSE06-D3(BJ)": 0.67, "rev-vdW-DF2": 0.27, "RPBE": -0.68}], "agreement": {"margin": 0.03, "all methods but RPBE and ωB97M-V on a cluster": {"on_each_member's_sign": {"agree": 2, "disagree": 0}, "on_each_pair's_order": {"agree": 1, "disagree": 0}}, "all methods": {"on_each_member's_sign": {"agree": 1, "disagree": 1}, "on_each_pair's_order": {"agree": 1, "disagree": 0}}, "HSE06-D3(BJ) against r²SCAN+rVV10": {"on_each_member's_sign": {"agree": 2, "disagree": 0}, "on_each_pair's_order": {"agree": 1, "disagree": 0}, "mean_difference": 0.05, "mean_absolute_difference_as_percent_of_the_mean_size": 7.2, "mean_absolute_difference_in_changes_between_members_as_percent_of_their_mean_size": 10.8}, "rev-vdW-DF2 against r²SCAN+rVV10": {"on_each_member's_sign": {"agree": 2, "disagree": 0}, "on_each_pair's_order": {"agree": 1, "disagree": 0}, "mean_difference": -0.26, "mean_absolute_difference_as_percent_of_the_mean_size": 17.0, "mean_absolute_difference_in_changes_between_members_as_percent_of_their_mean_size": 2.0}, "RPBE against r²SCAN+rVV10": {"on_each_member's_sign": {"agree": 1, "disagree": 1}, "on_each_pair's_order": {"agree": 1, "disagree": 0}, "mean_difference": -0.87, "mean_absolute_difference_as_percent_of_the_mean_size": 57.0, "mean_absolute_difference_in_changes_between_members_as_percent_of_their_mean_size": 31.5}}}, {"quantity": "the largest rise on the whole way from the reactants to the products, any desorption included, in eV", "methods_and_checks": ["Plane-wave PAW DFT on slabs in the DFT code, with no zero-point terms. A learned potential proposed the structures, r²SCAN+rVV10 converged them, and any other method is a single point on those. Against seven measured activation energies of eliminations from silanes, halodisilanes and germanes in the gas, r²SCAN+rVV10 with zero-point terms was off by 0.18 eV on average (8%), and missed our mark on the changes between like reactions (0.28 eV off, or about 100% of their mean size). On those molecules ωB97M-V (7%) and CCSD(T) (5%) met our marks. Taking SiF₂, SiCl₂, GeCl₂ or GeBr₂ out of a whole dimer on a perfect (100) terrace needed about twice the energy that their measured desorption temperatures imply (2.1 eV or 93% more, for an assumed prefactor of 10¹⁴ per second), which missed our mark, so a real face probably loses them by another route. RPBE has no dispersion term, so can put a state that dispersion binds, as it does a large adsorbed molecule, far too high. The methods' agreement is therefore also counted without it. A value “on a cluster” is a hybrid's on the slab, corrected to the named method on a cluster that is cut from it, and so isn't independent of that hybrid's."], "members": [{"member": "F", "note": "Its own record lists a doubt. Its path starts after some of the surface's atoms have changed their bonds, whose barrier wasn't calculated. Earlier steps left its group in a pit, and the value includes the relief of any strain there.", "r²SCAN+rVV10": 2.63, "HSE06-D3(BJ)": 2.48, "rev-vdW-DF2": 2.26, "RPBE": 1.99, "ωB97M-V on a cluster": 2.8}, {"member": "Cl", "note": "Its own record lists a doubt. Earlier steps left its group in a pit, and the value includes the relief of any strain there. Its layer is crowded, and the value includes that strain or its relief.", "r²SCAN+rVV10": 0.51, "HSE06-D3(BJ)": 0.67, "rev-vdW-DF2": 0.34, "RPBE": 0.0}], "agreement": {"margin": 0.03, "all methods but RPBE and ωB97M-V on a cluster": {"on_each_member's_sign": {"agree": 2, "disagree": 0}, "on_each_pair's_order": {"agree": 1, "disagree": 0}}, "all methods": {"on_each_member's_sign": {"agree": 1, "disagree": 0, "too_close_to_tell": 1}, "on_each_pair's_order": {"agree": 1, "disagree": 0}}, "HSE06-D3(BJ) against r²SCAN+rVV10": {"on_each_member's_sign": {"agree": 2, "disagree": 0}, "on_each_pair's_order": {"agree": 1, "disagree": 0}, "mean_difference": 0.005, "mean_absolute_difference_as_percent_of_the_mean_size": 9.9, "mean_absolute_difference_in_changes_between_members_as_percent_of_their_mean_size": 14.6}, "rev-vdW-DF2 against r²SCAN+rVV10": {"on_each_member's_sign": {"agree": 2, "disagree": 0}, "on_each_pair's_order": {"agree": 1, "disagree": 0}, "mean_difference": -0.27, "mean_absolute_difference_as_percent_of_the_mean_size": 17.2, "mean_absolute_difference_in_changes_between_members_as_percent_of_their_mean_size": 9.4}, "RPBE against r²SCAN+rVV10": {"on_each_member's_sign": {"agree": 1, "disagree": 0, "too_close_to_tell": 1}, "on_each_pair's_order": {"agree": 1, "disagree": 0}, "mean_difference": -0.575, "mean_absolute_difference_as_percent_of_the_mean_size": 36.6, "mean_absolute_difference_in_changes_between_members_as_percent_of_their_mean_size": 6.1}}}, {"quantity": "the reaction energy, in eV", "methods_and_checks": ["Plane-wave PAW DFT on slabs in the DFT code, with no zero-point terms. A learned potential proposed the structures, r²SCAN+rVV10 converged them, and any other method is a single point on those. Against seven measured activation energies of eliminations from silanes, halodisilanes and germanes in the gas, r²SCAN+rVV10 with zero-point terms was off by 0.18 eV on average (8%), and missed our mark on the changes between like reactions (0.28 eV off, or about 100% of their mean size). On those molecules ωB97M-V (7%) and CCSD(T) (5%) met our marks. Taking SiF₂, SiCl₂, GeCl₂ or GeBr₂ out of a whole dimer on a perfect (100) terrace needed about twice the energy that their measured desorption temperatures imply (2.1 eV or 93% more, for an assumed prefactor of 10¹⁴ per second), which missed our mark, so a real face probably loses them by another route. RPBE has no dispersion term, so can put a state that dispersion binds, as it does a large adsorbed molecule, far too high. The methods' agreement is therefore also counted without it. A value “on a cluster” is a hybrid's on the slab, corrected to the named method on a cluster that is cut from it, and so isn't independent of that hybrid's."], "members": [{"member": "F", "note": "Its own record lists a doubt. Its path starts after some of the surface's atoms have changed their bonds, whose barrier wasn't calculated. Earlier steps left its group in a pit, and the value includes the relief of any strain there.", "r²SCAN+rVV10": 2.63, "HSE06-D3(BJ)": 2.42, "rev-vdW-DF2": 2.16, "RPBE": 0.99, "ωB97M-V on a cluster": 2.76}, {"member": "Cl", "note": "Its own record lists a doubt. Earlier steps left its group in a pit, and the value includes the relief of any strain there. Its layer is crowded, and the value includes that strain or its relief. It's to the lowest product found, which is at another bond or site than the path. The path's own is +0.36 eV in r²SCAN+rVV10.", "r²SCAN+rVV10": 0.22, "HSE06-D3(BJ)": 0.41, "rev-vdW-DF2": 0.03, "RPBE": -2.23}]}]}